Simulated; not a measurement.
{"title": "an adsorbed RuF₄ taking F from the terrace, and leaving as RuF₅, on Ru(10-10) with 4 F on the cell's terrace", "sort": "a metal adatom's uptake of a ligand, and its desorption", "process": "chemical etching, by neutral molecules or atoms in a vacuum, with no ions, light or solvent", "equation": "*RuF₄ + *F → RuF₅(g)", "notation": "A star marks an atom or group that is bound to the metal, and (g) one molecule in the gas. The adatom is written with every ligand that touches it, whether or not that also touches the terrace.", "surface": "Ru(10-10), with one Ru adatom as *RuF₄, and 4 further F on the terrace in each cell (4.4 per nm²). A learned potential relaxed 240 arrangements, and DFT 3 of the lowest that have just those ligands on the adatom, a further F near it and a whole terrace. The lowest that kept those ligands and the terrace in DFT is used, and another form may be lower.", "series": [{"series": "A metal's adatom takes a ligand from the terrace and desorbs (the element that it takes: F; the atoms of that element that it already has: 4; its other ligands, which are O atoms: 0; the atoms of that element on the cell's terrace: 4)", "what_changes": "the metal and its face", "here": "Ru on Ru(10-10)"}, {"series": "A metal's adatom takes a ligand from the terrace and desorbs (the metal and its face: Ru on Ru(10-10); the element that it takes: F; its other ligands, which are O atoms: 0; the atoms of that element on the cell's terrace: 4)", "what_changes": "the atoms of that element that it already has", "here": 4}, {"series": "A metal's adatom takes a ligand from the terrace and desorbs (the metal and its face: Ru on Ru(10-10); the element that it takes: F; the atoms of that element that it already has: 4; its other ligands, which are O atoms: 0)", "what_changes": "the atoms of that element on the cell's terrace", "here": 4}], "method": {"slab": "The slab was cut from the bulk crystal, with 8 atomic layers. The lowest 4 are held at the bulk's places. For this record DFT relaxed all but the 32 held atoms of the slab's 73 (Ru₆₅F₈), in a periodic cell of 10.79 by 10.07 Å at 122° (0.92 nm²) that is 22.5 Å high.", "dft": "Plane-wave PAW DFT, with a cutoff of 570 eV (around which the plane waves fade out), a 3×3 mesh of k-points centred on Γ, Gaussian smearing of 0.2 eV and a dipole correction. Each gas is one molecule in a box, at the same cutoff. Structures were converged on r²SCAN+rVV10's own forces, to 0.03 eV/Å unless a doubt says otherwise, by our optimiser, in which a learned potential only chooses the next point. Each energy is then a single point with a search for lower electronic states, magnetic ones included.", "search": "Paths were searched with the potential PET-MAD (PET-MAD-S 1.6, learned from r²SCAN without spin), with D3(BJ) added. From 2 choices of reacting atoms it relaxed 376 poses with the bonds half made, tried to climb from 3 of them to saddles, and drove the bonds from 40 other starts, and found 20 paths, repeats included. The choices were of these sorts: with F pulled along the terrace; with F pulled off the terrace. 2 of the lowest paths were then tried in DFT. The record gives the lowest, preferring those without side reactions. Each saddle has a negative curvature in DFT, and was followed down on both sides. A lower path, or another reaction altogether, may exist. Beside those counts, a second search from 40 new starts, with another learned potential, offered DFT no further path.", "zero_point_terms": "They are harmonic, from the vibrations of 9 atoms at and around the reacting bonds, with all the others held.", "warnings": "The optimiser's points go through the program's interface for dynamics, which can warn of a trajectory's energy whenever the search jumps to an unrelated structure. A real change of electronic state at a given structure shows against its single point, and is then listed as a doubt."}, "known_errors": ["This sort of step hasn't been checked against measurements. In a related check of 14 measured bonds of H, O, Cl and I atoms to metals, r²SCAN+rVV10 overbound by a mean 12% (28% in the four with a halogen), where RPBE erred by 5%.", "In 25 such steps whose site and path were searched again, from other seeds and harder, the barrier moved by a mean 0.09 eV (16%). It fell by 0.1 to 0.2 eV in four, and rose by 0.1 to 0.5 eV in six. ", "Energies are electronic ones, extrapolated to no smearing, with no zero-point, thermal or entropy terms and no spin–orbit coupling. They hold for this slab and coverage, and the slab's size wasn't varied for this case.", "The adatom stands for one that a step edge, an ion or earlier etching has supplied, and the cost of making it isn't included. Real metals often etch through a thicker reacted layer, or as dimers and trimers, which weren't calculated."], "doubts": ["The leaving molecule has an open shell, for which semilocal DFT without spin–orbit coupling is less sure. That bears only on the energies to the gas.", "Some of these results are doubtful; see the notes after them."], "reacting_bonds": {"mechanism_searched": "The adatom binds one more F, which may also stay bound to the terrace. The path ends at the adsorbed RuF₅, if that has a minimum, and the desorption is then given only as an energy.", "bonds_to_form": ["Ru65–F70"], "bonds_free_to_break_or_stay": ["Ru50–F70"]}, "outcome": "One saddle was found on the path. The step's largest rise is from the surface before the step to the products apart. Another ligand's bond also changes on the way, so the path isn't that of this uptake alone. At the path's end the new ligand is on 1 terrace atom.", "values": [{"quantity": "barrier, on a path with further reactions", "definition": "The energy of the saddle less that of the surface before the step.", "eV": {"r²SCAN+rVV10": 1.04, "rev-vdW-DF2": 0.97, "RPBE": 0.9}, "agreement": "The slab's 2 methods with dispersion span 0.07 eV, or 7% of r²SCAN+rVV10's value.", "zero_point_term_to_add_eV": {"r²SCAN+rVV10": -0.02}}, {"quantity": "reverse barrier, with further reactions", "definition": "The energy of the saddle less that of the path's end. It isn't that of the equation as written, since other bonds have changed too (in the path's end, Ru65–F69 parted).", "eV": {"r²SCAN+rVV10": 0.88, "rev-vdW-DF2": 0.83, "RPBE": 0.72}, "agreement": "The slab's 2 methods with dispersion span 0.05 eV, or 6% of r²SCAN+rVV10's value.", "zero_point_term_to_add_eV": {"r²SCAN+rVV10": -0.02}}, {"quantity": "largest rise", "definition": "Each method's own largest rise from one state to a later one, between the reactants and the products, among the states that it calculated. In r²SCAN+rVV10 it's from the surface before the step to the products apart.", "eV": {"r²SCAN+rVV10": 6.01, "rev-vdW-DF2": 5.51, "RPBE": 3.56}, "agreement": "The slab's 2 methods with dispersion span 0.50 eV, or 8% of r²SCAN+rVV10's value."}, {"quantity": "reaction energy", "definition": "The energy of the products apart less that of the surface before the step. It's negative where the step releases energy. The surface after is the lowest of 3 relaxed forms.", "eV": {"r²SCAN+rVV10": 6.01, "rev-vdW-DF2": 5.51, "RPBE": 3.56}, "agreement": "The slab's 2 methods with dispersion agree on the sign, and span 0.50 eV, or 8% of r²SCAN+rVV10's value. RPBE, without dispersion, has the same sign as r²SCAN+rVV10."}, {"quantity": "reaction energy before anything leaves, with further reactions", "definition": "The energy of the path's end less that of the surface before the step. The path's end may not be the adsorbed product's lowest form. It isn't that of the equation as written, since other bonds have changed too (in the path's end, Ru65–F69 parted).", "eV": {"r²SCAN+rVV10": 0.16, "rev-vdW-DF2": 0.15, "RPBE": 0.18}, "zero_point_term_to_add_eV": {"r²SCAN+rVV10": 0.01}}, {"quantity": "desorption energy of what leaves, with further reactions", "definition": "The energy of the products apart less that of the path's end. It includes the surface's relaxation afterwards, and no barrier to it was searched for. The path's end may not be the adsorbed product's lowest form. It isn't that of the equation as written, since other bonds have changed too (in the path's end, Ru65–F69 parted).", "eV": {"r²SCAN+rVV10": 5.86, "rev-vdW-DF2": 5.36, "RPBE": 3.37}, "agreement": "The slab's 2 methods with dispersion agree on the sign, and span 0.50 eV, or 9% of r²SCAN+rVV10's value. RPBE, without dispersion, has the same sign as r²SCAN+rVV10."}, {"quantity": "reaction energy to the lowest adsorbed product found", "definition": "The energy of the lowest adsorbed product of a separate search, to which no path was calculated, less that of the surface before the step. In it the adatom is on 3 terrace atoms, and has F at 1.87 Å (clear of the terrace), F at 2.01 Å (on 1 terrace atom), F at 2.02 Å (on 1 terrace atom), F at 2.03 Å (on 1 terrace atom) and F at 2.06 Å (on 1 terrace atom).", "eV": {"r²SCAN+rVV10": 0.54, "rev-vdW-DF2": 0.43, "RPBE": 0.24}, "agreement": "The slab's 2 methods with dispersion agree on the sign, and span 0.11 eV, or 20% of r²SCAN+rVV10's value. RPBE, without dispersion, has the same sign as r²SCAN+rVV10."}, {"quantity": "desorption energy from the lowest adsorbed product found", "definition": "The energy of the products apart less that of this adsorbed product. No barrier to it was searched for.", "eV": {"r²SCAN+rVV10": 5.48, "rev-vdW-DF2": 5.07, "RPBE": 3.32}, "agreement": "The slab's 2 methods with dispersion agree on the sign, and span 0.41 eV, or 7% of r²SCAN+rVV10's value. RPBE, without dispersion, has the same sign as r²SCAN+rVV10."}], "notes": ["In the surface after the step the other adsorbed F atoms are in the lowest arrangement that was relaxed for this record, so the energies to the gas include their rearranging.", "In rev-vdW-DF2 the atoms' moments differ much from r²SCAN+rVV10's in the surface before the step, the saddle, the path's end and the surface after the step.", "In RPBE the atoms' moments differ much from r²SCAN+rVV10's in the surface before the step, the saddle, the path's end and the surface after the step."], "states": {"about": "All of these are r²SCAN+rVV10's, unless a key names another method. An atom's number is its place in the cell, and a bonded neighbour is any atom within about 1.3 times the sum of the covalent radii, which at a saddle can be a mere contact. Energies count from the surface before the step, with any arriving gas far away. An imaginary wavenumber is from DFT's curvature along a direction that the optimiser's model gave, so its size is a lower limit. Atoms' moments are Hirshfeld's. Where a molecule has no bound empty level, its LUMO is a state of its box. A d band's centre is taken from 10 eV below the Fermi level to 5 eV above. The dipole is the whole cell's, and is positive where its positive end is on top.", "in_order": [{"state": "the surface before the step", "is": "a minimum", "energy_eV": 0.0, "lengths_Å": {"Ru65–F70": 4.13, "Ru50–F70": 2.13}, "bonded_neighbours_Å": {"Ru50": "F70 2.13, 10 Ru at 2.58 to 2.71", "Ru65": "F66 2.01, F68 2.01, F67 2.01, F69 2.02, Ru55 2.57, Ru60 2.60, Ru62 2.61", "F70": "Ru50 2.13, Ru61 2.16"}, "bader_charges_e": {"Ru50": 0.24, "Ru65": 1.14, "F70": -0.63}, "moments_muB": {"cell": 0.75, "Ru50": -0.02, "Ru65": -0.01, "F70": 0.0}, "work_function_eV": 6.08, "d_band_centres_from_the_fermi_level_eV": {"Ru50": -2.03, "Ru65": -1.43}, "cell's_moment_by_method_muB": {"r²SCAN+rVV10": 0.8, "rev-vdW-DF2": 0.0, "RPBE": 0.0}, "dipole_e_Å": -0.61}, {"state": "the path's start", "is": "a minimum", "energy_eV": 0.0, "lengths_Å": {"Ru65–F70": 4.13, "Ru50–F70": 2.13}}, {"state": "the saddle", "is": "a saddle", "energy_eV": 1.04, "lengths_Å": {"Ru65–F70": 2.74, "Ru50–F70": 3.86}, "angles_deg": {"Ru50–F70–Ru65": 112}, "imaginary_wavenumber_per_cm": 172, "bonded_neighbours_Å": {"Ru50": "10 Ru at 2.54 to 2.70", "Ru65": "F67 1.98, F68 2.01, F66 2.02, Ru55 2.56, Ru60 2.57, Ru62 2.63", "F70": "Ru61 1.91"}, "bader_charges_e": {"Ru50": 0.05, "Ru65": 1.09, "F70": -0.6}, "moments_muB": {"cell": 0.2, "Ru50": -0.09, "Ru65": -0.01, "F70": -0.02}, "work_function_eV": 6.2, "dipole_e_Å": -0.66, "other_bonds_since_the_reactants": "Ru53–F69 formed, and Ru61–F69 and Ru65–F69 parted"}, {"state": "the path's end", "is": "a minimum", "energy_eV": 0.16, "lengths_Å": {"Ru65–F70": 2.03, "Ru50–F70": 4.3}, "bonded_neighbours_Å": {"Ru50": "10 Ru at 2.57 to 2.69", "Ru65": "F66 2.01, F67 2.02, F68 2.02, F70 2.03, Ru55 2.56, Ru62 2.62, Ru60 2.64", "F70": "Ru65 2.03, Ru61 2.08"}, "bader_charges_e": {"Ru50": 0.05, "Ru65": 1.14, "F70": -0.64}, "moments_muB": {"cell": -0.55, "Ru50": -0.08, "Ru65": -0.01, "F70": -0.01}, "work_function_eV": 6.06, "dipole_e_Å": -0.59, "other_bonds_since_the_reactants": "Ru53–F69 and Ru58–F69 formed, and Ru61–F69 and Ru65–F69 parted"}, {"state": "the surface after the step", "is": "a minimum", "bonded_neighbours_Å": {"Ru50": "10 Ru at 2.60 to 2.71"}, "bader_charges_e": {"Ru50": -0.01}, "moments_muB": {"cell": 0.0, "Ru50": 0.0}, "work_function_eV": 5.77, "cell's_moment_by_method_muB": {"r²SCAN+rVV10": 0.0, "rev-vdW-DF2": 0.0, "RPBE": 0.0}, "dipole_e_Å": -0.44}, {"state": "the leaving gas", "is": "a molecule of RuF₅", "lengths_Å": {"Ru65–F70": 1.84}, "bonded_neighbours_Å": {"Ru65": "F68 1.79, F69 1.84, F66 1.84, F70 1.84, F67 1.84", "F70": "Ru65 1.84"}, "bader_charges_e": {"Ru65": 2.45, "F70": -0.51}, "moments_muB": {"molecule": 3.0, "Ru65": 2.02, "F66": 0.2, "F67": 0.2, "F69": 0.2}, "homo_lumo_gap_eV": {"r²SCAN+rVV10": 2.11}}]}, "structures": {"about": "Positions in Å of the reacting groups and the atoms that hold them, with the vacuum along +z. The minima and saddles are r²SCAN+rVV10's. The slab is periodic in its plane, so two bonded atoms may be printed a cell apart.", "the path's start": "Ru50 1.33 9.51 13.00; Ru53 -1.40 5.34 12.97; Ru55 1.34 5.30 12.96; Ru58 -2.76 3.21 13.73; Ru60 0.00 3.21 13.75; Ru61 -0.04 7.41 13.80; Ru62 2.70 3.23 13.76; Ru63 2.71 7.33 13.80; Ru65 1.32 4.67 15.45; F66 2.63 6.18 15.54; F67 2.65 3.21 15.82; F68 -0.01 3.20 15.81; F69 -0.02 6.18 15.51; F70 1.15 8.77 14.98", "the saddle": "Ru50 1.35 9.53 12.97; Ru53 -1.36 5.32 13.01; Ru55 1.33 5.32 12.98; Ru58 -2.77 3.19 13.74; Ru60 0.04 3.12 13.75; Ru61 -0.01 7.55 13.78; Ru62 2.73 3.25 13.77; Ru63 2.70 7.37 13.79; Ru65 1.25 4.62 15.45; F66 2.48 6.23 15.52; F67 2.84 3.50 15.86; F68 0.21 2.95 15.81; F69 -1.21 4.93 15.03; F70 0.02 7.06 15.63", "the path's end": "Ru50 1.34 9.53 12.97; Ru53 -1.40 5.30 13.00; Ru55 1.35 5.32 12.96; Ru58 -2.76 3.20 13.77; Ru60 0.04 3.17 13.76; Ru61 -0.02 7.44 13.77; Ru62 2.72 3.25 13.77; Ru63 2.70 7.40 13.78; Ru65 1.35 4.72 15.45; F66 2.66 6.24 15.52; F67 2.66 3.25 15.83; F68 0.05 3.23 15.82; F69 -2.12 4.81 14.94; F70 0.08 6.30 15.51"}, "notes_on_the_results": {"doubts": ["In r²SCAN+rVV10 this slab is slightly lower with weak magnetic moments, which are probably an artefact of the functional.", "The program warned of the electronic state or energy of the lowest adsorbed product (unconfirmed state).", "By the path's end, Ru65–F69 parted too. The equation doesn't show that, and the energies include it.", "The program warned of the electronic state or energy of the surface before the step (unconfirmed state).", "The program warned of the electronic state or energy of the saddle (unconfirmed state).", "The relaxation of the leaving gas ran out of steps, with a largest force of 0.10 eV/Å."]}, "run_times": ["search for an adatom's site with the learned potential PET-MAD and D3(BJ), 2 runs (73 atoms): 803 to 888 s each on 16 vCPUs (AMD EPYC).", "r²SCAN+rVV10 relaxation, with the learned potential PET-MAD choosing the steps, 13 runs (67 to 73 atoms): 257 to 2,156 s each on 16 vCPUs (AMD EPYC, AMD EPYC 9755, Intel Xeon, Intel Xeon 6975P-C).", "r²SCAN+rVV10 single point, with a search for lower electronic states, 16 runs (67 to 73 atoms): 1,528 to 5,153 s each on 16 vCPUs (AMD EPYC, AMD EPYC 9755, Intel Xeon, Intel Xeon 6975P-C).", "r²SCAN+rVV10 relaxations of a molecule in the DFT code, from several shapes and spins (6 atoms): 813 s on 8 vCPUs (AMD EPYC).", "starts for a second search with the learned potential PET-MAD and D3(BJ), 2 runs (73 atoms): 567 to 580 s each on 8 vCPUs (AMD EPYC).", "searches for saddles and their ends with a learned potential, and not DFT, 2 runs (73 atoms): 26 to 35 s each on one shared H100.", "search for the step's paths with the learned potential PET-MAD and D3(BJ), 2 runs (73 atoms): 2,580 to 2,655 s each on 16 vCPUs (AMD EPYC).", "r²SCAN+rVV10 search for saddles and their ends in the DFT code, with the learned potential PET-MAD choosing the steps (73 atoms): 5,688 s on 16 vCPUs (AMD EPYC).", "relaxations with the learned potential PET-MAD and D3(BJ) (67 atoms): 425 s on 8 vCPUs (Intel Xeon).", "r²SCAN+rVV10 relaxation of a molecule in the DFT code, with the learned potential PET-MAD choosing the steps, 3 runs (6 atoms): 88 to 1,462 s each on 8 vCPUs (AMD EPYC, Intel Xeon).", "r²SCAN+rVV10 single point of a molecule in the DFT code, with a search for lower electronic states, 2 runs (6 atoms): 28 to 51 s each on 8 vCPUs (AMD EPYC, AMD EPYC 9755).", "rev-vdW-DF2 single point of a molecule in the DFT code, with a search for lower electronic states (6 atoms): 26 s on 8 vCPUs (AMD EPYC 9755).", "RPBE single point of a molecule in the DFT code, with a search for lower electronic states (6 atoms): 14 s on 8 vCPUs (AMD EPYC 9755).", "rev-vdW-DF2 single point, with a search for lower electronic states, 2 runs (73 atoms): 425 to 439 s each on 16 vCPUs (Intel Xeon, Intel Xeon 6975P-C).", "RPBE single point, with a search for lower electronic states, 2 runs (73 atoms): 337 to 531 s each on 16 vCPUs (AMD EPYC, Intel Xeon 6975P-C).", "rev-vdW-DF2 single points on 3 structures in the DFT code, with a search for lower electronic states (73 atoms): 1,363 s on 16 vCPUs (Intel Xeon 6975P-C).", "RPBE single points on 3 structures in the DFT code, with a search for lower electronic states (73 atoms): 1,619 s on 16 vCPUs (Intel Xeon 6975P-C).", "r²SCAN+rVV10 force constants by finite differences in the DFT code, 4 runs (67 to 73 atoms): 2,580 to 10,497 s each on 16 vCPUs (Intel Xeon 6975P-C, Intel Xeon Platinum 8488C)."]}